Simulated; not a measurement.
{"formula": "Mg2ZrTa3N6", "space_group": "C2/m", "property": "electric field gradients and quadrupole couplings", "method": {"name": "r²SCAN", "program": "dft", "known_error": "In our tests on 74 crystals, 83 quadrupole couplings of various elements lay typically 10% from the measured ones, and within 25% four times in five, though small ones can be far off."}, "notes": ["The gradients are for atoms at rest. Vzz is the tensor's principal value of largest size. A coupling is the size of eQVzz/h, for the isotope's tabulated quadrupole moment Q (Stone, IAEA, INDC(NDS)-0833, 2021). A site's number counts its element's sites in the structure's order.", "Spin–orbit coupling is left out, which can move the gradients at and beside Ta. In our tests it moved some heavy elements' by next to nothing, and Bi's in Bi₂Se₃ by over half."], "values": {"sites": {"Mg": {"Vzz_1e21_V_per_m2": -0.25, "asymmetry": 0.07, "isotope": "25Mg", "quadrupole_coupling_size_MHz": 1.2, "highest_NQR_line_MHz": 0.359}, "Zr": {"Vzz_1e21_V_per_m2": 2.88, "asymmetry": 0.43, "isotope": "91Zr", "quadrupole_coupling_size_MHz": 12.3, "highest_NQR_line_MHz": 3.56}, "Ta1": {"Vzz_1e21_V_per_m2": -10.1, "asymmetry": 0.28, "isotope": "181Ta", "quadrupole_coupling_size_MHz": 774, "highest_NQR_line_MHz": 165}, "Ta2": {"Vzz_1e21_V_per_m2": -8.28, "asymmetry": 0.42, "isotope": "181Ta", "quadrupole_coupling_size_MHz": 635, "highest_NQR_line_MHz": 134}, "N1": {"Vzz_1e21_V_per_m2": -1.27, "asymmetry": 0.42, "Vzz_axis": "along its bonds to Ta and Zr", "isotope": "14N", "quadrupole_coupling_size_MHz": 0.63, "highest_NQR_line_MHz": 0.539}, "N2": {"Vzz_1e21_V_per_m2": -1.75, "asymmetry": 0.18, "Vzz_axis": "along its bonds to Ta and Zr", "isotope": "14N", "quadrupole_coupling_size_MHz": 0.866, "highest_NQR_line_MHz": 0.689}}}, "structure": {"cell": {"a": 5.336, "b": 9.266, "c": 5.466, "beta": 108.91}, "sites": [["Mg", "4g", 0, 0.3346, 0], ["Zr", "2a", 0, 0, 0], ["Ta", "2d", 0, 0.5, 0.5], ["Ta", "4h", 0, 0.1792, 0.5], ["N", "4i", 0.2519, 0, 0.7354], ["N", "8j", 0.2474, 0.3295, 0.753]], "relaxed_in": "r²SCAN", "starting_structure": "a calculated one from the Alexandria database"}, "ground_state": {"method": "r²SCAN", "program": "dft", "energy_above_hull_meV_per_atom": 107, "magnetic_order": "none"}, "notes_on_the_results": {"notes": ["By Löwdin's projections, N1's p orbital along the axis of Vzz holds 1.49 electrons, and the two across it 1.49 each on average; N2's p orbital along the axis of Vzz holds 1.48 electrons, and the two across it 1.47 each on average. These counts move charge from anions to cations, so they compare only between sites with like neighbours, and to about 0.03 electron. In our tests an imbalance of under 0.2 electron followed the gradient poorly.", "At Mg, Zr, Ta1 and Ta2, a coarser mesh of k-points may change the gradient by up to a quarter, or by 0.04 × 10²¹ V/m² where it is small."]}, "run_times": {"this_property": ["r²SCAN single point with electric field gradients, 2 runs (12 atoms): 17 s (9×9×9 k-mesh) and 33 s (1,470 k-points) on 16 vCPUs (Intel Xeon).", "r²SCAN single point (12 atoms, 9×9×9 k-mesh): 17 s on 16 vCPUs (Intel Xeon).", "Together these used 18 vCPU-minutes."]}}